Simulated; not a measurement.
{"formula": "Cu2CdGeSe2S2", "space_group": "C2", "property": "effective masses", "method": {"name": "r²SCAN without spin–orbit coupling or phonons, as the bare bands' conductivity masses, averaged over each edge's carriers at 300 K", "program": "The DFT code and BoltzTraP2 26.3.1"}, "notes": ["A carrier's mass is the harmonic mean over directions.", "The distance to the next band is the least at one k-point, among the states within 0.1 eV of the edge.", "A density-of-states mass gives the effective density of states at 300 K, and can lie under the conductivity mass where a band isn't parabolic.", "The remaining notes are on the crystal's structure and ground state.", "r²SCAN puts Cu's and Ag's filled d levels too high, so such a compound's gap is typically 0.6 to 1.1 eV too narrow, and can close."], "caution": "Some of these results are doubtful; see the notes after them.", "values": {"electron_mass_mₑ": 0.11, "electron_masses_by_direction_mₑ": {"at 12° from the normal to the bc plane": 0.094, "along b": 0.11, "at 12° from c": 0.12}, "electron_density_of_states_mass_mₑ": 0.095, "effective_density_of_conduction_states_at_300_K_per_cm3": 7.4e+17, "conduction_bottom_at": "Γ", "distance_to_the_next_conduction_band_eV": 1.57, "hole_mass_mₑ": 0.8, "hole_masses_by_direction_mₑ": {"at 18° from the normal to the ab plane": 0.56, "along b": 0.79, "at 18° from a": 1.4}, "hole_density_of_states_mass_mₑ": 1.4, "effective_density_of_valence_states_at_300_K_per_cm3": 4.2e+19, "valence_top_at": "Γ", "distance_to_the_next_valence_band_eV": 0.01}, "structure": {"cell": {"a": 12.092, "b": 5.626, "c": 5.64, "beta": 117.03}, "sites": [["Cu", "4c", 0.2504, 0, 0.2796], ["Cd", "2a", 0, 0.4958, 0], ["Ge", "2b", 0, 0.0153, 0.5], ["Se", "4c", 0.1381, 0.7777, 0.8662], ["S", "4c", 0.1313, 0.2345, 0.402]], "relaxed_in": "r²SCAN", "starting_structure": "a calculated one from the Open Quantum Materials Database"}, "ground_state": {"method": "r²SCAN", "program": "dft", "energy_above_hull_meV_per_atom": 12, "magnetic_order": "none"}, "notes_on_the_results": {"notes": ["The gap of these bands, 0.44 eV, is well under HSE06's with spin–orbit coupling, 1.19, so a light band's mass is probably too light."], "on_the_method": {"known_error": "These bands' gap is far from HSE06's, which our tests don't cover, and a light band's mass can then be off by a factor of two or more."}}, "run_times": {"this_property": ["r²SCAN single point with band energies (8 atoms, 128 k-points, bands at 95 k-points): 36 s on 4 vCPUs (AMD EPYC).", "r²SCAN single point with band energies, 4 runs (8 atoms, 128 k-points): from 15 s (bands at 265 k-points) to 22 s (bands at 281 k-points) on 16 vCPUs, summing to 75 s.", "BoltzTraP2, band interpolation and Boltzmann transport (8 atoms, 4 bands, 617 irreducible k-points): 9 s on 4 vCPUs (AMD EPYC).", "Together these used 23 vCPU-minutes."]}}